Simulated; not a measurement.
{"material": "P6/mmm YGa₂(10-11) on I4/mcm CoSn₂(100)", "family": "joints between two conductors", "design": {"substrate": "CoSn2", "film": "YGa2", "fit": 1}, "method": "One abrupt interface between two stoichiometric slabs in vacuum, at 0 K, with the film strained to the substrate. Indices are on the axes of each space group's standard setting. Each crystal was relaxed beforehand in r²SCAN+rVV10 in VASP. The learned potential PET-MAD ranked its faces and endings, and with D3 chose the arrangement, and but for magnetic metals and some other magnets set the film's thinning and inner displacements and each slab's far face, which DFT holds as they are. r²SCAN+rVV10 in our DFT code (PAW, 480 eV, dipole correction) relaxed up to 6 Å on each side of the interface, and the same atoms of each slab alone, for up to three pairs of endings. The values are those of the pair with the highest work of separation less the cost of its two cuts, which is the potential's less what the bare slabs gain in DFT.", "check_against_measurements": {"summary": "The works were compared with published values for 30 pairs. The 6 pairs of solid elements, whose values rest on estimated surface energies, were 0.27 J/m² off (root mean square), but the 24 of a metal on a carbide, nitride or boride, mostly measured as liquid drops and then raised by 28% (the median by which the solid metals' calculated surface energies exceed their liquids' measured surface tensions), were 1.3 J/m² too high on average, and their differences hardly beat predicting none (1.15 against 1.26 J/m²). The work functions of 41 faces, nearly all of elements, were 0.31 eV off, and 0.11 eV too low on average. Works between other compounds, and the distance, are unchecked. About a fifth of the library was added after this comparison: most of its magnets, ordered alloys and semimetals, every crystal of over 24 atoms, and those with Pr, Nd or a noble gas.", "properties": {"work of separation": {"bar": "missed, with an error in a change of 1.18 J/m², against a bar of 0.45 and 1.44 for predicting no change", "least_change_taken_as_resolved": "1.45 J/m²"}, "contact potential": {"bar": "missed, with an error in a change of 0.41 eV, against a bar of 0.30 and 0.82 for predicting no change", "least_change_taken_as_resolved": "0.45 eV"}}}, "warnings": ["Nothing tests how far the two crystals would react in time, or whether this interface could be grown. Other faces, endings or oxygen contents can give very different values."], "substrate": {"formula": "CoSn2", "space_group": "I4/mcm", "lattice_lengths_A": [6.29, 6.29, 5.416], "face": "(100)", "cells_in_the_ending": 1, "outer_planes_before_relaxing": "Sn₂, Co₂ at 1.0 Å, Sn₂ at 2.1 Å", "on_the_relaxed_bare_face": "each element's outermost atom lies at a depth of 0.0 Å for Sn and 1.4 Å for Co", "bare_work_function_eV": 4.43}, "film": {"formula": "YGa2", "space_group": "P6/mmm", "lattice_lengths_A": [4.164, 4.164, 4.111], "face": "(10-11)", "cells_in_the_ending": 1, "outer_planes_before_relaxing": "Ga, Y at 0.5 Å, Ga at 0.9 Å, Ga at 2.7 Å", "on_the_relaxed_bare_face": "each element's outermost atom lies at a depth of 0.0 Å for Ga and 0.4 Å for Y", "note": "The lattice lengths are the unstrained crystal's, and the bare levels the strained film's.", "bare_work_function_eV": 4.15}, "fit": "3 cells of YGa₂(10-11) on 2 of CoSn₂(100), with [01-1-1] along [01-1], in 68.1 Å² and 93 atoms; the film is strained by +0.7% and −1.0% in the plane and +0.2% along its normal", "values": {"work_of_separation_J_per_m2": 1.54, "shortest_distance_across_A": 2.67, "contact_potential_eV": -0.28}, "standard_errors": {}, "definitions": {"work_of_separation_J_per_m2": "The energy to part the interface into two relaxed slabs, with the film still strained.", "shortest_distance_across_A": "The shortest distance between an atom of the substrate and one of the film.", "contact_potential_eV": "The film's work function less the substrate's, on the bare faces that join."}, "search": ["the learned potential PET-MAD, with D3's dispersion, relaxed 32 placings, and has a work of separation of 1.57 J/m² for this one", "CoSn₂ ends, before relaxing and in one cell of its face, in Sn₂, Co₂ at 1.0 Å, Sn₂ at 2.1 Å", "YGa₂ ends, before relaxing and in one cell of its face, in Ga, Y at 0.5 Å, Ga at 0.9 Å, Ga at 2.7 Å"], "other_endings": [], "bonding": "shortest distance across 2.67 Å (Ga–Sn, the film's atom first); contacts within 1.17 times their covalent radii and 0.7 Å of both atoms' shortest: Ga–Sn 10.3 per nm² at 2.67–2.96 Å, Ga–Co 1.5 per nm² at 2.76 Å, Y–Sn 7.3 per nm² at 3.00–3.28 Å, Y–Co 1.5 per nm² at 3.64 Å", "structure": {"cell_A": [[5.416, 6.29, 0.0], [-5.416, 6.29, 0.0], [0.0, 0.0, 38.4]], "symbols": "Sn Sn Co Co Sn Sn Sn Sn Co Co Sn Sn Sn Sn Co Co Sn Sn Sn Sn Co Co Sn Sn Sn Sn Co Co Sn Sn Sn Sn Co Co Sn Sn Sn Sn Co Co Sn Sn Sn Sn Co Co Sn Sn Ga Y Ga Ga Y Ga Ga Y Ga Ga Y Ga Ga Y Ga Ga Y Ga Ga Y Ga Ga Y Ga Ga Y Ga Ga Y Ga Ga Y Ga Ga Y Ga Ga Y Ga Ga Y Ga Ga Y Ga", "substrate_atoms": 48, "positions_from_the_learned_potential_A": [[2.71, 4.79, 6.72], [-0.0, 1.49, 6.71], [1.35, 3.14, 8.08], [-1.36, 9.43, 8.08], [-2.71, 7.29, 8.59], [-0.0, 5.28, 8.6], [-0.0, 2.02, 9.95], [2.71, 4.26, 9.95], [-1.35, 6.29, 10.94], [-4.06, 6.29, 10.94], [-0.0, 10.48, 11.97], [-2.71, 8.39, 11.97], [2.71, 5.24, 13.02], [0.0, 1.05, 13.02], [1.36, 3.14, 14.07], [-1.35, 9.43, 14.1], [-2.68, 7.39, 15.04], [0.01, 5.22, 15.0], [-0.11, 2.05, 16.22], [2.73, 4.14, 16.27], [-1.36, 6.4, 17.07], [-4.08, 6.36, 16.91], [0.48, 10.76, 18.25], [-2.9, 8.23, 18.14], [-2.71, 4.79, 6.72], [-0.0, 7.78, 6.71], [1.35, 9.43, 8.08], [-1.36, 3.14, 8.08], [2.71, 7.29, 8.59], [-0.0, 11.57, 8.6], [-0.0, 8.31, 9.95], [-2.71, 4.26, 9.95], [4.06, 6.29, 10.94], [1.35, 6.29, 10.94], [-0.0, 4.19, 11.97], [2.71, 8.39, 11.97], [-2.71, 5.24, 13.02], [-0.0, 7.34, 13.02], [1.36, 9.42, 14.13], [-1.37, 3.13, 14.08], [2.7, 7.32, 15.13], [-0.03, 11.49, 15.04], [0.08, 8.39, 16.34], [-2.67, 4.29, 16.17], [4.11, 6.12, 17.13], [1.3, 6.15, 16.98], [-0.25, 4.3, 18.01], [2.62, 7.41, 18.66], [-1.38, 4.89, 31.69], [2.04, 9.08, 31.29], [-0.26, 2.79, 31.02], [-4.08, 4.89, 29.1], [-0.9, 4.89, 28.6], [2.18, 9.08, 28.18], [-1.63, 2.8, 26.39], [-3.94, 4.89, 25.94], [-0.85, 4.89, 25.49], [0.79, 4.87, 23.72], [-1.54, 2.89, 23.26], [-3.8, 4.91, 22.81], [-2.39, 4.91, 20.82], [-4.63, 6.9, 20.41], [-1.22, 2.86, 20.22], [4.03, 6.98, 31.69], [2.04, 4.89, 31.29], [-0.26, 11.18, 31.02], [1.34, 6.99, 29.1], [4.51, 6.98, 28.6], [2.18, 4.89, 28.18], [3.79, 4.89, 26.39], [1.47, 6.99, 25.94], [4.57, 6.99, 25.49], [-4.7, 7.0, 23.64], [3.89, 4.78, 23.23], [1.6, 7.0, 22.9], [3.42, 6.98, 21.33], [0.83, 9.0, 20.72], [3.83, 4.98, 19.86], [-1.38, 9.08, 31.69], [-3.38, 6.99, 31.29], [-0.26, 6.98, 31.02], [1.34, 2.79, 29.1], [-0.9, 9.08, 28.6], [-3.24, 6.99, 28.18], [-1.63, 6.99, 26.39], [1.47, 2.8, 25.94], [-0.85, 9.09, 25.49], [0.8, 9.1, 23.75], [-1.53, 7.0, 23.07], [1.6, 2.77, 22.72], [-2.25, 9.05, 20.8], [0.89, 5.02, 20.7], [-1.17, 6.85, 19.72]], "relaxed_positions_A": [[2.71, 4.79, 6.72], [-0.0, 1.49, 6.71], [1.35, 3.14, 8.08], [-1.36, 9.43, 8.08], [-2.71, 7.29, 8.59], [-0.0, 5.28, 8.6], [-0.0, 2.02, 9.95], [2.71, 4.26, 9.95], [-1.35, 6.29, 10.94], [-4.06, 6.29, 10.94], [0.0, 10.48, 11.97], [-2.71, 8.39, 11.97], [2.71, 5.24, 13.02], [0.0, 1.05, 13.02], [1.36, 3.15, 14.09], [-1.34, 9.41, 14.09], [-2.68, 7.41, 15.06], [0.02, 5.21, 15.02], [-0.12, 2.06, 16.24], [2.73, 4.12, 16.34], [-1.36, 6.39, 17.09], [-4.08, 6.37, 16.91], [0.48, 10.78, 18.26], [-2.9, 8.2, 18.18], [-2.71, 4.79, 6.72], [-0.0, 7.78, 6.71], [1.35, 9.43, 8.08], [-1.36, 3.14, 8.08], [2.71, 7.29, 8.59], [-0.0, 11.57, 8.6], [-0.0, 8.31, 9.95], [-2.71, 4.26, 9.95], [4.06, 6.29, 10.94], [1.35, 6.29, 10.94], [0.0, 4.19, 11.97], [2.71, 8.39, 11.97], [-2.71, 5.24, 13.02], [0.0, 7.34, 13.02], [1.36, 9.42, 14.15], [-1.38, 3.13, 14.07], [2.7, 7.32, 15.17], [-0.06, 11.47, 15.06], [0.07, 8.39, 16.38], [-2.67, 4.33, 16.12], [4.12, 6.11, 17.15], [1.28, 6.15, 17.02], [-0.24, 4.3, 18.04], [2.64, 7.39, 18.69], [-1.35, 4.89, 31.76], [2.07, 9.09, 31.36], [-0.23, 2.8, 31.09], [-4.04, 4.9, 29.17], [-0.87, 4.9, 28.67], [2.21, 9.09, 28.25], [-1.59, 2.8, 26.46], [-3.91, 4.9, 26.01], [-0.81, 4.9, 25.56], [0.8, 4.88, 23.76], [-1.52, 2.89, 23.31], [-3.81, 4.92, 22.85], [-2.33, 4.94, 20.93], [-4.63, 6.91, 20.47], [-1.26, 2.85, 20.23], [4.07, 6.99, 31.76], [2.07, 4.9, 31.36], [-0.23, 11.18, 31.09], [1.37, 6.99, 29.17], [4.55, 6.99, 28.67], [2.21, 4.9, 28.25], [3.82, 4.9, 26.46], [1.51, 7.0, 26.01], [4.6, 7.0, 25.56], [-4.69, 7.01, 23.68], [3.91, 4.81, 23.29], [1.59, 7.0, 22.94], [3.39, 6.99, 21.35], [0.86, 9.01, 20.73], [3.85, 4.98, 19.9], [-1.35, 9.09, 31.76], [-3.34, 6.99, 31.36], [-0.23, 6.99, 31.09], [1.37, 2.8, 29.17], [-0.87, 9.09, 28.67], [-3.21, 6.99, 28.25], [-1.59, 7.0, 26.46], [1.51, 2.8, 26.01], [-0.81, 9.09, 25.56], [0.77, 9.11, 23.76], [-1.52, 7.01, 23.16], [1.6, 2.78, 22.76], [-2.23, 9.06, 20.84], [0.89, 5.01, 20.72], [-1.15, 6.89, 19.8]], "largest_force_eV_per_A": 0.022}, "run_times": ["structure search with the learned potential PET-MAD and D3 (93 atoms): 206 s on 16 vCPUs (Intel Xeon).", "r²SCAN+rVV10 relaxation of a slab in our DFT code, 3 runs (45 to 93 atoms): 59 to 233 s each on 16 vCPUs (Intel Xeon).", "r²SCAN+rVV10 single point of a slab in our DFT code, 3 runs (45 to 93 atoms): 84 to 525 s each on 16 vCPUs (Intel Xeon)."]}